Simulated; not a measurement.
{"formula": "K2Hg3Sn2S8", "space_group": "Aea2", "property": "relaxed structure and ground state", "method": {"name": "r²SCAN+D4", "program": "dft", "in_general": "The crystal is relaxed with density functional theory in a plane-wave PAW code, using r²SCAN+D4, with spin. That is r²SCAN, a meta-GGA functional, with the D4 correction for dispersion forces. DFT starts from a learned potential's guess (PET-MAD or PET-OMat) where that lies near the starting structure, and from the starting structure too where the guess goes far. A few collinear magnetic orders are tried wherever a moment survives, and the relaxation keeps the starting symmetry unless such an order lowers it. All this is at 0 K, for perfectly ordered crystals, without zero-point energy, spin–orbit coupling or a Hubbard U. D4 adds an attraction between pairs of atoms, whose strength goes by their elements, their numbers of neighbours and their estimated charges, and a term for triples. For many elements the pairs' strength can change abruptly with the number of neighbours, which put steps of up to 40 meV per atom in the energies of their measured crystals as we scaled the cells. Such steps turned up with Be, Na, Mg, K, Ca, Cr, Mn, Fe, Co, Ni, Rb, Sr, Tc, Ru, Pd, In, Sn, Cs, Ba, Eu, Re, Os, Tl and Pb, though seldom with some of them. Smaller ones, of up to about 7 meV per atom, also turned up with some of the other elements, most often Mo and W."}, "notes": ["The dispersion term of r²SCAN+D4 can change abruptly with an atom's number of neighbours. As we scaled measured crystals' cells, this put steps of up to 12 meV per atom in the energies of some with K, and of up to 7 meV per atom in the energies of some with Sn. We didn't check this crystal or its elements' references for such a step. One could make its cell and energy wrong."], "structure": {"cell": {"a": 19.656, "b": 9.982, "c": 8.411}, "sites": [["K", "8b", 0.1199, 0.2116, 0], ["Hg", "4a", 0, 0, 0.3518], ["Hg", "8b", 0.2454, 0.464, 0.1849], ["Sn", "8b", 0.1324, 0.2176, 0.5025], ["S", "8b", 0.0285, 0.2294, 0.3462], ["S", "8b", 0.1252, 0.0158, 0.6602], ["S", "8b", 0.1331, 0.4194, 0.6609], ["S", "8b", 0.2309, 0.2151, 0.344]], "relaxed_in": "r²SCAN+D4", "starting_structure": "a measured one from the Crystallography Open Database", "before_relaxation": {"space_group": "Aea2", "cell": {"a": 19.563, "b": 9.853, "c": 8.467}, "sites": [["K", "8b", 0.1163, 0.2066, 0], ["Hg", "4a", 0, 0, 0.3543], ["Hg", "8b", 0.2452, 0.4607, 0.1953], ["Sn", "8b", 0.1332, 0.215, 0.5071], ["S", "8b", 0.0308, 0.2302, 0.3483], ["S", "8b", 0.125, 0.0108, 0.6609], ["S", "8b", 0.1328, 0.4167, 0.665], ["S", "8b", 0.233, 0.2126, 0.3537]]}}, "values": {"volume_Å3_per_atom": 27.5, "density_g_per_cm3": 4.72, "formation_energy_eV_per_atom": -0.655, "band_gap_eV": 1.64, "least_direct_gap_eV": 2.28, "magnetic_order": "none"}, "measured": ["Measured at an unlisted temperature: a = 19.563 Å, b = 9.853 Å and c = 8.467 Å (Liao et al., Journal of the American Chemical Society, 2003; COD 4114010). The relaxed volume is 1.1% larger. In the measured cell, the relaxed fractional coordinates put every atom within 0.10 Å of its measured place."], "notes_on_the_results": {"notes": ["Relaxed K₂Hg₃Sn₂S₈: space group Aea2, 30 atoms in the primitive cell, 27.50 Å³ per atom, 4.72 g/cm³", "Neighbours: K has 8 S at 3.21 to 3.62 Å [KS₈ triangular dodecahedron]. Hg1 has 4 S (2 at 2.36 and 2 at 3.17 Å, the nearest two 178° apart) [HgS₄, with angles of 87, 92, 119 and 178°; 2 more S at 3.58 Å]. Hg2 has 4 S (2 at 2.43 to 2.44 and 2 at 2.84 to 2.88 Å, the nearest two 170° apart) [HgS₄, with angles of 89 to 170°]. Sn has 4 S (1 at 2.35, 2 at 2.42 and 1 at 2.43 Å) [SnS₄ tetrahedron, angles 105 to 113°]. S1 and S2 have 1 Hg at 2.36 to 2.43 Å, 1 Sn at 2.42 to 2.43 Å (Hg–S–Sn 98 to 100°) and 2 K at 3.24 to 3.46 Å. S3 has 1 Sn at 2.42 Å, 2 Hg at 2.44 and 3.17 Å and 2 K at 3.23 and 3.54 Å. S4 has 1 Sn at 2.35 Å, 2 Hg at 2.84 and 2.88 Å and 2 K at 3.21 and 3.62 Å. The shortest Hg–Sn distance is 3.62 Å and K–Hg 3.85 Å.", "Formation energy: −0.655 eV per atom, from bcc K (space group Im-3m), solid Hg (space group R-3m), grey Sn (space group Fd-3m) and orthorhombic S₈ (space group Fddd).", "Magnetism: no moments survive from a start with parallel spins.", "Band gap (r²SCAN+D4): 1.64 eV, indirect, from the zone-boundary point k = (0, 1, 0) to Γ. The least direct gap is 2.28 eV, at Γ. Here k is in the reciprocal axes of the conventional cell."]}, "run_times": {"this_calculation": ["r²SCAN+D4 single point, 2 runs (30 atoms): 19 s (16 k-points, spin-polarised) and 53 s (50 k-points) on 16 vCPUs.", "r²SCAN+D4 relaxation (30 atoms, 16 k-points, 7 steps): 20 s on 16 vCPUs (AMD EPYC).", "r²SCAN+D4 single point with band energies, 2 runs (30 atoms, 16 k-points): 13 s (bands at 8 k-points) and 63 s (bands at 35 k-points) on 16 vCPUs.", "Together these used 45 vCPU-minutes."]}}